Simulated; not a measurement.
{"formula": "Na3TaSe2S2", "space_group": "Fmm2", "property": "relaxed structure and formation energy", "method": {"name": "r²SCAN+rVV10", "program": "dft"}, "notes": ["A learned potential took the relaxation's first steps, and DFT finished it. No distortion of lower symmetry was looked for, except any that an order of spins or orbitals brings, so the crystal may be unstable against one.", "The values with spin–orbit coupling rest on a further run, with no atom moved. All the others leave it out.", "The hull is built from a list of measured and predicted phases of these elements, in the same method. Most of those were relaxed by a learned potential and then loosely by DFT, which in a few left the potential's cell as it was.", "In our tests the cohesive energies of 22 transition metals missed by 0.4 eV per atom on average, and a compound carries its elements' errors in proportion.", "A label such as Na1 counts that element's sites, in the structure's order.", "The formation energy is relative to bcc Na, bcc Ta, trigonal Se and orthorhombic S₈.", "Our list of phases has no other structure of this formula, so none was compared.", "The gap in r²SCAN+rVV10 is typically 20 to 30% too narrow, by our tests."], "structure": {"cell": {"a": 9.432, "b": 10.893, "c": 7.479}, "sites": [["Na", "4a", 0, 0, 0], ["Na", "8b", 0.25, 0.25, 0.092], ["Ta", "4a", 0, 0, 0.5074], ["Se", "8c", 0, 0.1901, 0.3361], ["S", "8d", 0.1918, 0, 0.687]], "relaxed_in": "r²SCAN+rVV10", "before_relaxation": {"source": "a calculated one, made by putting other elements into a structure from the Materials Project or the Crystallography Open Database and relaxing it with the learned potential PET-OMat", "space_group": "Fmm2", "cell": {"a": 9.729, "b": 11.124, "c": 7.513}, "sites": [["Na", "4a", 0, 0, 0], ["Na", "8b", 0.25, 0.25, 0.0929], ["Ta", "4a", 0, 0, 0.5082], ["Se", "8c", 0, 0.1853, 0.3316], ["S", "8d", 0.1877, 0, 0.6876]]}}, "values": {"formation_energy_eV_per_atom": -1.234, "energy_above_hull_meV_per_atom": 16, "cohesive_energy_eV_per_atom": 4.15, "band_gap_eV": 2.16, "gap_is_direct": true, "least_direct_gap_eV": 2.16, "density_g_per_cm3": 4.08, "volume_Å3_per_atom": 24.01, "magnetic_order": "none", "formation_energy_with_spin_orbit_eV_per_atom": -1.233, "band_gap_with_spin_orbit_eV": 2.13, "least_direct_gap_with_spin_orbit_eV": 2.13, "dimensions_of_bonding": 3, "is_polar": true, "nearest_neighbours_Å": {"Ta–S": 2.25, "Ta–Se": 2.43, "Na–S": 2.87}, "neighbours": {"Na1": "4 S (2 at 2.96 and 2 at 3.23 Å) and 4 Se (2 at 3.26 and 2 at 3.59 Å) [NaS₄Se₄ triangular dodecahedron]", "Na2": "2 S at 2.87 Å and 4 Se (2 at 3.05 and 2 at 3.11 Å)", "Ta": "2 S at 2.25 Å and 2 Se at 2.43 Å [TaS₂Se₂ tetrahedron, angles 107 to 117°]", "Se": "1 Ta at 2.43 Å and 6 Na at 3.05 to 3.59 Å", "S": "1 Ta at 2.25 Å and 4 Na (2 at 2.87, 1 at 2.96 and 1 at 3.23 Å)"}, "shortest_distances_of_other_pairs_Å": {"Na–Ta": 3.66, "Na–Na": 3.67}, "lowest_mixture_of_other_formulas": [{"formula": "Na3TaS4", "space_group": "Fdd2", "share_of_atoms": 0.5, "formation_energy_eV_per_atom": -1.339, "structure_is_from": "the Materials Project"}, {"formula": "Na3TaSe4", "space_group": "Fdd2", "share_of_atoms": 0.5, "formation_energy_eV_per_atom": -1.162, "structure_is_by_analogy": true}], "energy_above_that_mixture_meV_per_atom": 16}, "notes_on_the_results": {"notes": ["Through its 4 Se and 4 S, Na1 shares faces with 4 Na, edges with 4 Na and 2 Ta, and corners with 12 Na and 4 Ta. Through its 4 Se and 2 S, Na2 shares faces with 2 Na, edges with 6 Na and 2 Ta, and corners with 8 Na (Na–S/Se–Na 128 to 155°) and 2 Ta. Through its 2 Se and 2 S, Ta shares edges with 6 Na, and corners with 8 Na.", "No moments survive from a start with parallel spins.", "The band gap is direct, at the zone-boundary point k = (0, 0, 1). Here k is in the reciprocal axes of the conventional cell."], "on_the_method": {"known_error": "On compounds with a large volume per atom in our tests, it missed measured formation enthalpies by 0.06 eV per atom and volumes by 1.7% on average. Its competing phases and elements may have used any of our builds. Put on one zero, their energies agreed within 0.13 meV per atom in nine of ten, but about one magnetic run in fifty ended in another state."}}, "run_times": {"relaxation_and_ground_state": ["The learned potential PET-MAD, first guess at the structure, which DFT may not use (8 atoms): 13 s on 4 vCPUs (AMD EPYC).", "r²SCAN+rVV10 single point, 3 runs (8 atoms): from 7 s (45 k-points) to 14 s (4×4×4 k-mesh, spin-polarised) on 4 vCPUs (Intel Xeon), summing to 34 s.", "r²SCAN+rVV10 relaxation (8 atoms, 4×4×4 k-mesh, 7 steps): 21 s on 4 vCPUs (Intel Xeon).", "r²SCAN+rVV10 single point with band energies, 2 runs (8 atoms, 4×4×4 k-mesh): 9 s (bands at 4 k-points) and 18 s (bands at 66 k-points) on 4 vCPUs (Intel Xeon).", "r²SCAN+rVV10+SOC single point with band energies (8 atoms, 45 k-points, bands at 8 k-points): 10 s on 16 vCPUs (Intel Xeon).", "Together these used 9.0 vCPU-minutes."]}}